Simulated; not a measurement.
{"formula": "Sc3Al", "space_group": "P6_3/mmc", "property": "plasma frequency and Fermi velocity", "method": {"name": "r²SCAN", "program": "The DFT code and BoltzTraP2 26.3.1", "known_error": "In our tests on 28 metals, its plasma frequencies missed the measured ones by 13% in the median and were mostly too high, most of all in the magnets Fe and FeSn, at 1.7 and 2.6 times the measured."}, "notes": ["BoltzTraP2 interpolated the bands from 336 irreducible k-points. The sums over the Fermi surface are at 300 K, without spin–orbit coupling. The plasma frequency is Drude's, unscreened. All electrons are taken to have one mean free path λ, which isn't calculated. Correlations that make electrons heavier are left out.", "These are the figures of the magnetic order that is given, and can change much with that order.", "The remaining notes are on the crystal's structure and ground state.", "r²SCAN can give a metal moments that are too large, or that the real one lacks, and can choose the wrong order."], "structure": {"cell": {"a": 6.29, "c": 10.204}, "sites": [["Sc", "6g", 0.5, 0, 0], ["Sc", "6h", 0.8376, 0.6752, 0.25], ["Al", "2a", 0, 0, 0], ["Al", "2c", "1/3", "2/3", 0.25]], "relaxed_in": "r²SCAN", "starting_structure": "a calculated one from the Alexandria database"}, "values": {"plasma_frequency_eV": 2.51, "rms_fermi_velocity_1e5_m_per_s": 2.44, "resistivity_times_mean_free_path_1e-16_ohm_m2": 20.2, "lowest_plasma_frequency_eV": 2.28, "highest_plasma_frequency_eV": 2.62, "resistivity_times_mean_free_path_along_best_axis_1e-16_ohm_m2": 18.5, "resistivity_times_mean_free_path_along_worst_axis_1e-16_ohm_m2": 24.9, "spin_polarisation_of_current_percent": 12}, "ground_state": {"method": "r²SCAN", "program": "dft", "energy_above_hull_meV_per_atom": 18, "magnetic_order": "ferromagnetic"}, "notes_on_the_results": {"notes": ["The plasma frequency is 2.62 eV in the ab plane and 2.28 along c, with a root mean square of 2.51.", "The resistivity times λ is 18.5 × 10⁻¹⁶ Ω m² in the ab plane and 24.9 along c, with a harmonic mean of 20.2.", "The mean plasma frequency is 1.88 eV for the majority spin and 1.66 eV for the minority spin, which add in squares. In these sums the two spins have 0.64 and 0.25 states per eV and atom, with root-mean-square velocities of 2.16 and 3.04 × 10⁵ m/s. With one relaxation time, the current's spin polarisation is 12%, in favour of the majority spin.", "The remaining notes are on the crystal's structure and ground state.", "The crystal lies 18 meV per atom above another structure of this formula, one from the Materials Project in space group P6_3/mmc too but with its atoms arranged differently."]}, "run_times": {"this_property": ["r²SCAN single point with band energies, 7 runs (16 atoms, 320 k-points, spin-polarised): from 16 s (bands at 30 k-points) to 49 s (bands at 336 k-points) on 16 vCPUs (AMD EPYC), summing to 4.1 min.", "BoltzTraP2, band interpolation and Boltzmann transport, 4 runs (16 atoms, 25 bands): from 6 s (30 irreducible k-points) to 9 s (336 irreducible k-points) on 4 vCPUs (AMD EPYC), summing to 27 s.", "Together these used 67 vCPU-minutes."]}}